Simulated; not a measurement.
{"series": "W through openings in monolayer InSe", "what_changes": "the opening", "about": "These values are gathered from the members' own records, and the series may have further members that aren't given here. A pair of members is compared in the methods that have both. The methods disagree on it if two put it in opposite orders, each by more than any stated margin, and it's otherwise too close to tell if one is within that margin. Signs are counted likewise. A percentage is null where the mean size is within the margin. Agreement between methods doesn't show that they're right.", "quantities": [{"quantity": "the barrier for one neutral atom to pass through, from where it lands on the upper face (0 where it falls into the opening; a low one can hide a deep trap, as it leaves out the energy to get away), in eV", "methods_and_checks": ["Plane-wave PAW DFT in our DFT code, on a neutral, free-standing sheet. r²SCAN+rVV10 (in TaS₂ and NbS₂, rev-vdW-DF2) relaxed the minima and paths, which the learned potential PET-MAD-S 1.6 proposed, and the other functionals are single points at its structures. The barriers are unchecked, as we found no measured one for a metal's passage through a known opening. Against related measurements, mostly on supported sheets or bulk crystals, r²SCAN+rVV10 missed two of our marks. Taking a top under the free atom's energy plus 0.3 eV as passable, it gave 4 of 5 reported outcomes (3 of them inferred with DFT's help), but not the only one that was blocked, Au at bilayer silica. For K on graphene it gave a binding 46% (0.46 eV) stronger, and a height just over 7% lower, than those on graphite, against marks of 25% and 7%. It met our marks on 6 bond lengths in graphene's holes (1.2% off on average; 4 are EXAFS fits of N-doped carbon powders) and on adatoms' sites and magnetism (5 of 6 right, but not Co's site). The search can miss a lower path or minimum. A second one, with other random starts and twice the effort, moved 5 of 58 random cases' barriers by over 0.1 eV: one down by 0.4 eV (53%), and four up by 8 to 14%. Another learned potential led DFT to a barrier over 0.1 eV lower in 2 of 27 (by 4 to 5%), and to such a deeper minimum in 1 of 28 (by 7% of its binding). Cells about twice as large moved 10 barriers by 0.05 eV on average (1.5% of their mean, but 45% of the smallest), and their binding energies by up to 7%, though the cases that depend most on the k-mesh weren't among them. In 4 cases VASP, on the same structures, differed by up to 0.02 eV in the barrier (at most 8%) and up to 0.13 eV in the binding energy (29% of that one)."], "members": [{"member": "no defect", "note": "A trap lies on the path, out of which the atom has to climb about 2.5 eV in r²SCAN+rVV10, more than the barrier from above.", "r²SCAN+rVV10": 0.16, "HSE06+rVV10": 0.11, "rev-vdW-DF2": 0.15, "RPBE": 0.26}, {"member": "one Se vacancy in the upper face", "note": "A trap lies on the path, out of which the atom has to climb about 3.6 eV in r²SCAN+rVV10, more than the barrier from above. On the way from below the atom meets a trap, out of which it has to climb about 2.8 eV in r²SCAN+rVV10, more than the barrier from that side. The highest hop stays outside the sheet, on one face, so the crossing itself is easier than the barrier. In r²SCAN+rVV10 the cell's moment is 4 μB at the upper landing and 2 at the top, so the barrier assumes that the spin changes freely on the way. In r²SCAN+rVV10 the opening holds the atom 4.4 eV more tightly than the perfect sheet does, so getting away costs more than passing. The finer k-mesh moved r²SCAN+rVV10's barrier from 1.26 to 1.52 eV, so it probably depends on the cell's size too.", "r²SCAN+rVV10": 1.52, "HSE06+rVV10": 1.69, "rev-vdW-DF2": 0.4, "RPBE": 0.39}], "agreement": {"margin": 0.1, "all methods": {"on_each_member's_sign": {"agree": 2, "disagree": 0}, "on_each_pair's_order": {"agree": 1, "disagree": 0}}, "HSE06+rVV10 against r²SCAN+rVV10": {"on_each_member's_sign": {"agree": 2, "disagree": 0}, "on_each_pair's_order": {"agree": 1, "disagree": 0}, "mean_difference": 0.06, "mean_absolute_difference_as_percent_of_the_mean_size": 13.1, "mean_absolute_difference_in_changes_between_members_as_percent_of_their_mean_size": 16.2}, "rev-vdW-DF2 against r²SCAN+rVV10": {"on_each_member's_sign": {"agree": 2, "disagree": 0}, "on_each_pair's_order": {"agree": 1, "disagree": 0}, "mean_difference": -0.565, "mean_absolute_difference_as_percent_of_the_mean_size": 67.3, "mean_absolute_difference_in_changes_between_members_as_percent_of_their_mean_size": 81.6}, "RPBE against r²SCAN+rVV10": {"on_each_member's_sign": {"agree": 2, "disagree": 0}, "on_each_pair's_order": {"agree": 1, "disagree": 0}, "mean_difference": -0.515, "mean_absolute_difference_as_percent_of_the_mean_size": 73.2, "mean_absolute_difference_in_changes_between_members_as_percent_of_their_mean_size": 90.4}}}, {"quantity": "the atom's binding energy in the deepest minimum that was found at the opening with the sheet's atoms in their places, from the free atom (positive where it binds), in eV", "methods_and_checks": ["Plane-wave PAW DFT in our DFT code, on a neutral, free-standing sheet. r²SCAN+rVV10 (in TaS₂ and NbS₂, rev-vdW-DF2) relaxed the minima and paths, which the learned potential PET-MAD-S 1.6 proposed, and the other functionals are single points at its structures. The barriers are unchecked, as we found no measured one for a metal's passage through a known opening. Against related measurements, mostly on supported sheets or bulk crystals, r²SCAN+rVV10 missed two of our marks. Taking a top under the free atom's energy plus 0.3 eV as passable, it gave 4 of 5 reported outcomes (3 of them inferred with DFT's help), but not the only one that was blocked, Au at bilayer silica. For K on graphene it gave a binding 46% (0.46 eV) stronger, and a height just over 7% lower, than those on graphite, against marks of 25% and 7%. It met our marks on 6 bond lengths in graphene's holes (1.2% off on average; 4 are EXAFS fits of N-doped carbon powders) and on adatoms' sites and magnetism (5 of 6 right, but not Co's site). The search can miss a lower path or minimum. A second one, with other random starts and twice the effort, moved 5 of 58 random cases' barriers by over 0.1 eV: one down by 0.4 eV (53%), and four up by 8 to 14%. Another learned potential led DFT to a barrier over 0.1 eV lower in 2 of 27 (by 4 to 5%), and to such a deeper minimum in 1 of 28 (by 7% of its binding). Cells about twice as large moved 10 barriers by 0.05 eV on average (1.5% of their mean, but 45% of the smallest), and their binding energies by up to 7%, though the cases that depend most on the k-mesh weren't among them. In 4 cases VASP, on the same structures, differed by up to 0.02 eV in the barrier (at most 8%) and up to 0.13 eV in the binding energy (29% of that one)."], "members": [{"member": "no defect", "r²SCAN+rVV10": 3.6, "HSE06+rVV10": 3.74, "rev-vdW-DF2": 4.03, "RPBE": 3.1}, {"member": "one Se vacancy in the upper face", "note": "The finer k-mesh moved r²SCAN+rVV10's barrier from 1.26 to 1.52 eV, so it probably depends on the cell's size too.", "r²SCAN+rVV10": 5.64, "HSE06+rVV10": 5.82, "rev-vdW-DF2": 5.85, "RPBE": 4.91}], "agreement": {"margin": 0.1, "all methods": {"on_each_member's_sign": {"agree": 2, "disagree": 0}, "on_each_pair's_order": {"agree": 1, "disagree": 0}}, "HSE06+rVV10 against r²SCAN+rVV10": {"on_each_member's_sign": {"agree": 2, "disagree": 0}, "on_each_pair's_order": {"agree": 1, "disagree": 0}, "mean_difference": 0.16, "mean_absolute_difference_as_percent_of_the_mean_size": 3.5, "mean_absolute_difference_in_changes_between_members_as_percent_of_their_mean_size": 2.0}, "rev-vdW-DF2 against r²SCAN+rVV10": {"on_each_member's_sign": {"agree": 2, "disagree": 0}, "on_each_pair's_order": {"agree": 1, "disagree": 0}, "mean_difference": 0.32, "mean_absolute_difference_as_percent_of_the_mean_size": 6.9, "mean_absolute_difference_in_changes_between_members_as_percent_of_their_mean_size": 10.8}, "RPBE against r²SCAN+rVV10": {"on_each_member's_sign": {"agree": 2, "disagree": 0}, "on_each_pair's_order": {"agree": 1, "disagree": 0}, "mean_difference": -0.615, "mean_absolute_difference_as_percent_of_the_mean_size": 13.3, "mean_absolute_difference_in_changes_between_members_as_percent_of_their_mean_size": 11.3}}}]}